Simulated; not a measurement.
{"formula": "LiTi2O4", "space_group": "C2/m", "property": "altermagnetism and spin splitting", "method": {"name": "r²SCAN+U (U = 1.4 eV on Ti)", "program": "dft", "known_error": "Its classing of a given order agreed with a second analysis for all 137 antiferromagnets in our tests, so it is as sure as the calculated order and structure."}, "notes": ["These values belong to the calculated collinear order, which may well not be the real one, and another order would have others.", "The remaining notes are on the crystal's structure and ground state.", "r²SCAN+U can choose the wrong magnetic order, or give one to a crystal that really has none.", "A U can give moments to a compound with one d electron that really has none, as it does the metal SrVO₃, and VO₂, whose ions really pair."], "caution": "The crystal's structure or ground state is in some doubt; see the notes after the results.", "structure": {"cell": {"a": 12.029, "b": 4.004, "c": 6.531, "beta": 106.14}, "sites": [["Li", "4i", 0.0609, 0, 0.3549], ["Ti", "4i", 0.2877, 0, 0.7138], ["Ti", "4i", 0.3912, 0, 0.2906], ["O", "4i", 0.1118, 0, 0.6736], ["O", "4i", 0.234, 0, 0.3528], ["O", "4i", 0.352, 0, 1.004], ["O", "4i", 0.4423, 0, 0.6419]], "relaxed_in": "r²SCAN+U (U = 1.4 eV on Ti)", "starting_structure": "a calculated one from the Materials Project"}, "values": {"is_altermagnet": false, "largest_spin_moment_within_a_sphere_μB": 0.49}, "ground_state": {"method": "r²SCAN+U", "program": "dft", "energy_above_hull_meV_per_atom": 39, "magnetic_order": "antiferromagnetic"}, "notes_on_the_results": {"notes": ["In the calculated order, spins are opposed in half of the Ti1–Ti1 pairs at 3.35 Å and in all at 4.00 Å. An element's sites are numbered as they come in the structure. The real crystal's pattern can be another.", "It isn't an altermagnet, since a translation takes one spin's atoms to the other's, which makes the two spins' bands the same at every k-point. None of the orders that were searched is one.", "The remaining notes are on the crystal's structure and ground state.", "Another structure of this formula, one from the Materials Project in space group Imma, lies 39 meV per atom below the crystal."]}}